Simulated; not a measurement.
{"material": "amorphous SiO₂/largely crystalline HfO₂ with an oxide layer of 75% B and 25% Sm", "family": "dipole layers between amorphous silica and largely crystalline hafnia", "design": {"dopant": "Sm", "codopant": "B", "share": 75}, "added_cations_1e14_per_cm2": {"B": 5.44, "Sm": 1.81}, "method": "Learned potentials made this structure. NEP89 quenched the two films, and PET-MAD relaxed them, and then, with every mass set to 25 u, melted the middle of the stack at 5000 K, held it at 3200 K for 4.5 ps, cooled it to 1400 K in 9 ps and then to 100 K, and relaxed it. r²SCAN in our DFT code at 500 eV (PAW, Γ point, dipole correction) then relaxed it for up to 12 steps, towards 0.12 eV/Å. Atoms tagged 0 stayed where the potentials put them, and those tagged 2 moved as one body. The undoped stacks' and crystalline oxides' values were calculated beforehand in our DFT code, with the same PAW files. A threshold shift is the vacuum step of a blank, which is the same stack with a layer of HfO₂, less this stack's. The learned potential is poor for open 4f shells, so it melted Y in place of Sm, and only the DFT relaxation tells the two apart. There Sm is trivalent, with its 4f electrons held in the core, so their levels are left out of the gap.", "check_against_measurements": "This method missed its check: for six elements, differences between mean shifts were 0.32 V off, where 0.25 was allowed and predicting no change gives 0.44. That supports a large change's direction, and not its size. The other quantities are unchecked. No measured shift was compared for B. No measured shift was compared for Sm.", "limits": "There is no silicon channel, gate metal or fixed charge, and the layer was put at the interface by hand. The potentials have no explicit long-range electrostatics. PET-MAD's energies favour large dipoles more than r²SCAN's do, so it probably exaggerates differences between layers. The slab's free faces can set its gap. The melt's height is fixed by an assumed volume for each oxide, which the added thickness mostly repeats.", "note": "This is one small glass. Its step scatters from glass to glass by 0.6 to 1.2 V, depending on the layer, so only the mean of many is a prediction. A state's shares are as our DFT code divides it among the atoms, and another division would give other shares.", "caution": "Some of these results are doubtful; see the notes after them.", "zero_of_the_shifts": "The blank only adds HfO₂ to HfO₂, which should shift nothing, yet its vacuum step lies 0.26 ± 0.05 V from that of the stack with no layer, for an unknown cause. So the zero of these shifts is unsure by about that much, and those from the blank were mostly more negative than the measured ones. This layer's mean shift is negative from the blank and positive from the stack with no layer, so the calculation doesn't show which way it moves a threshold.", "threshold_shift_of_all_cells_V": {"mean": -0.208, "standard_error": 0.078, "cells": 127, "mean_from_the_stack_with_no_layer": 0.052}, "r2SCAN": {"vacuum_step_hafnia_less_silica_eV": -1.209, "slab_gap_eV": 4.37, "highest_filled_state_shares": {"O": 0.95, "Si": 0.0, "Hf": 0.05, "B": 0.0, "Sm": 0.0}, "lowest_empty_state_shares": {"O": 0.39, "Si": 0.0, "Hf": 0.6, "B": 0.0, "Sm": 0.01}, "threshold_shift_V": -0.581, "largest_force_left_eV_per_angstrom": 0.068, "dopants": {"B": {"effective_coordination_number": 2.96, "oxygen_bond_angstrom": 1.37, "share_of_its_oxygens_on_Si": 0.18, "share_of_its_oxygens_on_Hf": 0.65}, "Sm": {"effective_coordination_number": 5.0, "oxygen_bond_angstrom": 2.328, "share_of_its_oxygens_on_Si": 0.22, "share_of_its_oxygens_on_Hf": 0.56}}, "Si_O_Si_bridges": 45, "oxygens_on_one_Si": 6, "O_O_bonds": 0}, "structure_from_the_learned_potentials": {"cell_angstrom": [10.5, 10.5, 29.0], "elements": "O O Si O Si O Si O O O O Si O Si O O Si O O O O O O Si O O O O Si O O O Si Si Si O O Si O O Si O Si O O Si Si O O Si O Si Si O Si Si O O O O O O O O O O O Si O O Si Si Hf O O Hf O Hf Hf O O O O O O Hf O Hf O O O O O Hf Hf O Hf Hf O O Hf Hf O O Hf Hf Hf O O Hf O Hf O O O O O O Hf Hf O O O Hf O Hf O O O O O O O O O O O O Hf O O O Hf Hf B Sm B O B O B B B O O O O O O O O O O Sm", "tags": "11100011000100101010111111001111011110100100110001010000101110011011010122222211221222221121222212211121121121211122221212121121112111112112112111111111111111111111", "positions_angstrom": [[7.154, 10.395, 11.329], [3.335, 6.238, 9.611], [2.437, 6.942, 10.776], [10.055, 2.446, 9.043], [4.059, 4.326, 6.093], [10.076, 6.903, 7.885], [8.954, 5.148, 13.2], [8.039, 6.261, 13.99], [9.13, 8.247, 6.006], [6.52, 6.773, 7.848], [8.006, 0.011, 5.938], [4.5, 9.048, 10.793], [5.602, 4.932, 6.027], [1.937, 6.441, 5.785], [1.195, 7.529, 9.853], [5.473, 0.71, 6.676], [6.727, 3.232, 12.055], [7.048, 4.171, 8.08], [9.347, 5.959, 11.827], [9.766, 10.467, 7.791], [9.322, 0.237, 10.202], [5.714, 8.191, 10.118], [3.844, 9.908, 9.589], [3.375, 0.945, 9.544], [3.333, 3.792, 9.992], [10.272, 4.641, 13.925], [3.003, 5.303, 5.247], [2.064, 6.485, 7.41], [8.688, 9.943, 11.455], [9.769, 10.461, 18.778], [1.215, 4.578, 8.911], [7.193, 5.794, 10.511], [3.913, 1.186, 6.52], [8.403, 6.943, 10.933], [7.632, 4.461, 9.62], [6.278, 1.836, 12.743], [1.979, 5.962, 11.924], [9.46, 9.825, 6.301], [7.298, 3.144, 10.52], [7.665, 1.368, 8.133], [1.809, 9.397, 6.042], [8.282, 7.752, 9.509], [6.841, 5.403, 7.024], [6.835, 9.361, 8.052], [8.647, 8.342, 11.792], [0.038, 3.814, 9.688], [6.793, 7.977, 8.907], [0.389, 10.054, 5.517], [3.007, 0.001, 5.81], [4.071, 3.108, 11.205], [3.948, 2.685, 5.801], [2.821, 4.866, 8.934], [1.074, 7.456, 8.246], [0.328, 6.162, 5.48], [9.141, 1.09, 8.807], [9.542, 6.713, 6.358], [2.865, 2.829, 12.297], [3.537, 4.511, 7.574], [4.523, 1.73, 10.438], [5.254, 3.951, 11.902], [9.232, 4.736, 9.528], [3.166, 1.264, 7.965], [1.465, 8.93, 7.605], [0.523, 3.35, 11.179], [3.358, 8.101, 11.406], [2.218, 7.992, 5.28], [9.889, 1.5, 14.578], [6.182, 0.234, 12.555], [8.254, 5.712, 6.245], [1.976, 1.231, 10.348], [6.946, 0.243, 7.182], [1.521, 2.141, 11.613], [9.765, 8.828, 23.316], [2.762, 2.33, 21.747], [8.011, 4.734, 23.742], [8.014, 0.92, 22.227], [9.76, 2.333, 21.744], [4.513, 0.92, 22.23], [4.613, 5.005, 18.555], [8.001, 1.569, 20.071], [2.762, 7.578, 21.73], [1.014, 9.972, 23.748], [1.206, 8.944, 19.86], [8.017, 9.977, 23.748], [9.764, 5.051, 21.928], [6.264, 8.829, 23.32], [6.262, 10.305, 21.938], [1.015, 6.166, 22.21], [9.658, 7.362, 18.139], [9.603, 4.371, 18.787], [4.51, 9.976, 23.753], [8.405, 8.754, 16.648], [9.769, 7.579, 21.728], [2.764, 3.584, 23.328], [6.263, 3.587, 23.323], [8.011, 2.291, 23.699], [2.831, 2.269, 19.648], [9.762, 3.585, 23.326], [9.765, 10.305, 21.932], [6.019, 6.49, 18.042], [4.608, 10.334, 18.231], [7.951, 5.394, 18.251], [4.515, 2.289, 23.704], [4.471, 6.344, 20.158], [6.285, 7.682, 19.712], [1.014, 0.919, 22.226], [0.838, 1.991, 15.796], [1.22, 6.306, 20.013], [1.013, 7.53, 23.686], [9.703, 8.762, 19.73], [1.014, 4.728, 23.744], [0.836, 5.262, 18.383], [4.509, 1.001, 20.054], [7.685, 9.009, 19.714], [6.264, 5.052, 21.922], [8.016, 7.536, 23.681], [6.259, 2.331, 21.743], [2.765, 5.049, 21.93], [2.719, 7.761, 19.606], [8.014, 6.169, 22.208], [4.573, 8.828, 19.514], [4.515, 4.733, 23.744], [7.82, 6.293, 20.054], [2.763, 8.827, 23.318], [1.07, 1.426, 20.141], [6.823, 9.037, 15.56], [1.009, 2.286, 23.701], [5.186, 9.242, 16.575], [3.088, 6.422, 17.968], [6.075, 1.082, 17.975], [6.265, 7.582, 21.729], [2.848, 0.895, 17.98], [2.091, 3.839, 18.748], [6.618, 3.976, 18.554], [1.513, 0.173, 16.153], [2.339, 3.341, 15.404], [4.517, 7.535, 23.681], [1.991, 7.231, 14.981], [6.202, 2.267, 19.561], [2.763, 10.303, 21.934], [4.489, 3.504, 19.859], [0.828, 5.787, 16.442], [4.514, 6.168, 22.209], [9.834, 1.831, 19.255], [9.514, 8.021, 16.906], [1.854, 5.176, 13.848], [3.45, 4.102, 15.865], [10.478, 7.972, 15.954], [7.411, 6.282, 15.193], [0.88, 1.279, 12.803], [10.156, 0.958, 13.376], [0.934, 7.004, 15.815], [2.247, 10.331, 17.21], [7.854, 3.952, 12.936], [2.772, 9.099, 17.507], [4.815, 10.007, 12.079], [10.429, 2.348, 17.412], [4.157, 3.82, 16.975], [6.287, 7.153, 15.251], [9.328, 0.062, 12.807], [6.609, 10.094, 13.969], [3.734, 5.242, 15.15], [7.929, 5.669, 16.271], [3.896, 7.298, 16.124]]}, "structure_after_r2SCAN": {"cell_angstrom": [10.5, 10.5, 29.0], "elements": "O O Si O Si O Si O O O O Si O Si O O Si O O O O O O Si O O O O Si O O O Si Si Si O O Si O O Si O Si O O Si Si O O Si O Si Si O Si Si O O O O O O O O O O O Si O O Si Si Hf O O Hf O Hf Hf O O O O O O Hf O Hf O O O O O Hf Hf O Hf Hf O O Hf Hf O O Hf Hf Hf O O Hf O Hf O O O O O O Hf Hf O O O Hf O Hf O O O O O O O O O O O O Hf O O O Hf Hf B Sm B O B O B B B O O O O O O O O O O Sm", "tags": "11100011000100101010111111001111011110100100110001010000101110011011010122222211221222221121222212211121121121211122221212121121112111112112112111111111111111111111", "positions_angstrom": [[7.107, 10.237, 11.391], [3.318, 6.19, 9.622], [2.405, 6.898, 10.773], [10.055, 2.446, 9.043], [4.059, 4.326, 6.093], [10.076, 6.903, 7.885], [8.704, 5.114, 13.353], [7.719, 6.16, 14.146], [9.13, 8.247, 6.006], [6.52, 6.773, 7.848], [8.006, 0.011, 5.938], [4.457, 8.994, 10.78], [5.602, 4.932, 6.027], [1.937, 6.441, 5.785], [1.192, 7.525, 9.848], [5.473, 0.71, 6.676], [6.651, 3.146, 12.06], [7.048, 4.171, 8.08], [9.153, 5.91, 11.992], [9.766, 10.467, 7.791], [9.255, 0.251, 10.217], [5.684, 8.168, 10.096], [3.765, 9.843, 9.584], [3.326, 0.888, 9.534], [3.286, 3.737, 9.984], [10.002, 4.636, 14.126], [3.003, 5.303, 5.247], [2.064, 6.485, 7.41], [8.672, 9.906, 11.472], [9.373, 10.312, 19.016], [1.187, 4.567, 8.914], [7.132, 5.772, 10.515], [3.913, 1.186, 6.52], [8.35, 6.9, 10.972], [7.596, 4.444, 9.643], [6.238, 1.73, 12.721], [1.89, 5.918, 11.89], [9.46, 9.825, 6.301], [7.262, 3.118, 10.535], [7.665, 1.368, 8.133], [1.809, 9.397, 6.042], [8.259, 7.707, 9.535], [6.841, 5.403, 7.024], [6.835, 9.361, 8.052], [8.725, 8.3, 11.779], [0.018, 3.81, 9.713], [6.793, 7.977, 8.907], [0.389, 10.054, 5.517], [3.007, 0.001, 5.81], [4.01, 3.035, 11.194], [3.948, 2.685, 5.801], [2.8, 4.831, 8.933], [1.074, 7.456, 8.246], [0.328, 6.162, 5.48], [9.141, 1.09, 8.807], [9.542, 6.713, 6.358], [2.81, 2.749, 12.29], [3.537, 4.511, 7.574], [4.472, 1.667, 10.427], [5.187, 3.863, 11.904], [9.204, 4.73, 9.605], [3.166, 1.264, 7.965], [1.465, 8.93, 7.605], [0.5, 3.332, 11.204], [3.347, 8.026, 11.419], [2.218, 7.992, 5.28], [9.816, 1.508, 14.579], [6.125, 0.124, 12.595], [8.254, 5.712, 6.245], [1.922, 1.182, 10.327], [6.946, 0.243, 7.182], [1.463, 2.076, 11.603], [9.364, 8.727, 23.557], [2.36, 2.23, 21.988], [7.609, 4.634, 23.984], [7.612, 0.82, 22.469], [9.358, 2.232, 21.985], [4.111, 0.82, 22.472], [4.242, 4.918, 18.816], [7.601, 1.478, 20.301], [2.36, 7.478, 21.972], [0.612, 9.872, 23.989], [0.82, 8.832, 20.076], [7.615, 9.876, 23.99], [9.362, 4.95, 22.169], [5.862, 8.729, 23.561], [5.86, 10.205, 22.18], [0.613, 6.066, 22.452], [9.245, 7.255, 18.318], [9.182, 4.282, 18.99], [4.108, 9.875, 23.994], [8.025, 8.675, 16.831], [9.367, 7.478, 21.969], [2.362, 3.483, 23.57], [5.861, 3.486, 23.565], [7.61, 2.19, 23.941], [2.415, 2.141, 19.883], [9.36, 3.484, 23.567], [9.363, 10.204, 22.173], [5.617, 6.429, 18.258], [4.223, 10.255, 18.422], [7.552, 5.308, 18.448], [4.113, 2.188, 23.945], [4.09, 6.257, 20.403], [5.903, 7.6, 19.954], [0.612, 0.819, 22.467], [0.512, 1.937, 16.046], [0.814, 6.198, 20.26], [0.612, 7.43, 23.928], [9.315, 8.605, 19.947], [0.612, 4.628, 23.985], [0.431, 5.15, 18.625], [4.108, 0.886, 20.281], [7.306, 8.916, 19.989], [5.862, 4.951, 22.164], [7.614, 7.436, 23.923], [5.857, 2.231, 21.985], [2.364, 4.948, 22.171], [2.33, 7.652, 19.852], [7.612, 6.069, 22.45], [4.19, 8.73, 19.687], [4.113, 4.632, 23.986], [7.426, 6.196, 20.268], [2.361, 8.727, 23.56], [0.661, 1.3, 20.373], [6.48, 8.998, 15.712], [0.607, 2.185, 23.942], [4.84, 9.233, 16.721], [2.675, 6.31, 18.231], [5.674, 1.021, 18.208], [5.864, 7.481, 21.971], [2.46, 0.815, 18.168], [1.605, 3.655, 18.958], [6.22, 3.902, 18.82], [1.128, 0.086, 16.341], [2.051, 3.197, 15.614], [4.115, 7.435, 23.923], [1.566, 7.013, 15.133], [5.8, 2.177, 19.806], [2.362, 10.203, 22.176], [4.06, 3.396, 20.08], [0.436, 5.636, 16.7], [4.112, 6.067, 22.45], [9.429, 1.68, 19.457], [9.108, 7.886, 17.067], [1.637, 5.01, 13.821], [3.123, 4.006, 16.054], [10.027, 7.75, 16.081], [7.089, 6.212, 15.351], [0.786, 1.225, 12.764], [10.088, 0.935, 13.388], [0.507, 6.789, 15.971], [1.867, 10.242, 17.396], [7.705, 3.868, 13.009], [2.393, 9.014, 17.694], [4.751, 9.956, 12.066], [9.941, 2.192, 17.592], [3.78, 3.803, 17.214], [5.986, 7.119, 15.39], [9.243, 0.042, 12.841], [6.446, 10.002, 14.049], [3.444, 5.093, 15.28], [7.536, 5.582, 16.452], [3.529, 7.194, 16.327]]}, "notes_on_the_results": {"known_limit": "Where our DFT code holds a lanthanide's 4f shell in the core, it uses pslibrary's PAW files with an added f projector. That projector was set by agreement with VASP, so a repeat in VASP isn't wholly independent. "}, "run_times": ["melt and quench of 2 cells with the learned potential PET-MAD, 64 runs (164 atoms): 2,184 to 7,458 s each on 4 vCPUs (AMD EPYC, Intel Xeon).", "r²SCAN relaxation in our DFT code, 128 runs (164 atoms): 127 to 865 s each on 16 vCPUs (AMD EPYC, Intel Xeon).", "HSE06 single point in our DFT code, 4 runs (164 atoms): 640 to 742 s each on 16 vCPUs (AMD EPYC, Intel Xeon)."]}